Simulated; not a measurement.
{"material": "amorphous La₀.₅Ti₀.₅O₁.₀₇N₀.₄₆ on monolayer MoS₂", "family": "amorphous insulators on monolayer channels", "design": {"channel": "MoS2", "host": "La", "guest": "Ti", "share": 0.5, "nitrogen": 0.3}, "what": "one periodic stack of amorphous La₀.₅Ti₀.₅O₁.₀₇N₀.₄₆ and monolayer MoS₂, with two interfaces", "formula": "La22Mo12Ti22H8N22O48S24", "method": "A stack is periodic, with one perfect trigonal prismatic sheet of 12 formula units between the two faces of a film of the insulator. The film was melted and quenched alone by the learned potential PET-MAD, with every mass set to 25 u, and four hydrogens on each face, which extra anions balance (two H₂O in an oxide). Restraints kept it within 21 Å, the anions apart, and each hydrogen on an anion near its face. That potential, with D3's dispersion, laid the sheet on the film and set the stack's height. Then r²SCAN+rVV10 relaxed its atoms for up to about eight steps at Γ, and r²SCAN at one other k-point lined up the sheet and the film's middle by the potentials at their atoms. The insulator's edges are medians over 6 cells of the glass alone, which PET-MAD quenched and r²SCAN relaxed. They are from PBE0 with 1/ε∞ of exact exchange, in one snapshot of PET-MAD's zero-point and 300 K vibrations. The sheet is cut from the 2H crystal, as r²SCAN+rVV10 relaxes that. Its edges are the free sheet's in HSE06, each moved as spin–orbit coupling moves r²SCAN's. The code is our DFT code, but for the crystal, the spin–orbit shifts and the glass's ε∞, which are VASP's.", "check_against_measurements": {"summary": "This method failed its check, against 20 barriers for holes by photoemission on MoS₂ and WS₂ of one or more layers. A change of insulator was 1.31 eV off (root mean square), where 0.5 was allowed and predicting no change gives 1.28. The values were 1.0 eV off, and the worst, one each of TiO₂ and ZnO, 2.5 eV. Three changes of channel on silica were 0.95 eV off, against 0.57. Six conduction edges by internal photoemission were from 0.4 eV too low to 1.4 eV too high. These figures are from before hydrogen was tethered to the anions in the melt. The channel's gap, which the barrier for electrons subtracts, is unchecked, as are the density, the permittivity and the bonds.", "properties": {}}, "caveats": ["The barriers rest on the dipoles of the film's faces, which the potential and the assumed amount of hydrogen set, and the standard errors leave that out. The potential feels no long-range field, and nothing keeps a film unpolarised. So a stack's barriers are for the film's middle, between faces whose own can differ by 2 eV. An insulator that is grown on a sheet may meet it quite differently, and its screening of the sheet's gap isn't included.", "A stack has a gap if r²SCAN gives it over 0.3 eV at its one k-point. The others are averaged in, and the mean is unsound if they are the majority.", "By our own rule, a cell is partly crystallised if its cations' strongest Bragg peak is over half a perfect crystal's. Glassy ones have 0.15 to 0.4 of it, and some lie between.", "The hybrid's gaps of these glasses can miss those of real films by about 2 eV either way. Silica's is 9.9 eV against a measured 8.9 (Afanas'ev and Stesmans, 2000).", "The quick quench leaves defects in some films, such as molecules of water, or silicon with under four anions."], "against_photoemission": "This very pair wasn't compared. In the check's TiO₂ on monolayer MoS₂, the barrier for holes is within 0.1 eV of one group's measured value. In the check's TiO₂ on multilayer MoS₂, the barrier for holes is 2.49 eV above one group's measured value. Those two groups' measurements conflict by about 2.5 eV, once the calculated change with thickness is allowed for. Nitrogen moves the valence edge, and this design may miss by another amount.", "this_stack": {"electron_barrier_ev": 2.672, "hole_barrier_ev": -0.942, "r2scan_gap_at_one_k_point_ev": 0.141}, "mean_of_all_stacks": {"electron_barrier_ev": 2.257, "hole_barrier_ev": -0.528, "percent_with_a_gap": 81.25}, "partly_crystallised": false, "strongest_bragg_peak_of_the_cations": 0.468, "closest_pair_across_without_hydrogen": {"atoms": "S–N", "angstrom": 2.98}, "hydrogens_on_no_anion": 0, "oxygens_with_two_or_more_hydrogens": 0, "quench_ps": 14.7, "structure_from_learned_potential": {"lattice_angstrom": [[11.0, 0.0, 0.0], [-5.5, 9.526, 0.0], [0.0, 0.0, 24.995]], "sites_fractional": [["Mo", 0.1344, 0.6259, 0.0667], ["S", 0.8002, 0.2915, 0.0052], ["S", 0.8032, 0.2949, 0.1296], ["Mo", 0.2994, 0.9583, 0.0685], ["S", 0.968, 0.6275, 0.0046], ["S", 0.967, 0.6278, 0.1282], ["Mo", 0.1341, 0.1258, 0.0679], ["S", 0.8017, 0.7948, 0.0053], ["S", 0.8018, 0.7932, 0.13], ["Mo", 0.2998, 0.4567, 0.0665], ["S", 0.9678, 0.1251, 0.0055], ["S", 0.9692, 0.1279, 0.1302], ["Mo", 0.467, 0.793, 0.0685], ["S", 0.1341, 0.4589, 0.0043], ["S", 0.1367, 0.4582, 0.1271], ["Mo", 0.4673, 0.2939, 0.0679], ["S", 0.1354, 0.9603, 0.0056], ["S", 0.1328, 0.9592, 0.1306], ["Mo", 0.6347, 0.6271, 0.0675], ["S", 0.3008, 0.2907, 0.005], ["S", 0.3005, 0.2933, 0.1301], ["Mo", 0.8023, 0.9607, 0.0684], ["S", 0.4657, 0.6257, 0.0067], ["S", 0.4645, 0.6228, 0.129], ["Mo", 0.6361, 0.127, 0.0685], ["S", 0.3023, 0.7943, 0.0055], ["S", 0.299, 0.7908, 0.1307], ["Mo", 0.8014, 0.4599, 0.0667], ["S", 0.4682, 0.126, 0.0066], ["S", 0.4679, 0.1271, 0.1299], ["Mo", 0.9683, 0.7944, 0.0672], ["S", 0.6336, 0.46, 0.0049], ["S", 0.6355, 0.4615, 0.1294], ["Mo", 0.968, 0.2919, 0.0669], ["S", 0.6352, 0.9611, 0.0069], ["S", 0.6345, 0.9594, 0.1308], ["N", 0.9062, 0.9236, 0.7698], ["O", 0.7644, 0.1152, 0.25], ["Ti", 0.4313, 0.3651, 0.7725], ["O", 0.0039, 0.1691, 0.6151], ["O", 0.7646, 0.9135, 0.567], ["O", 0.7585, 0.6326, 0.7275], ["Ti", 0.5076, 0.6256, 0.3905], ["O", 0.3768, 0.5334, 0.6496], ["O", 0.329, 0.2501, 0.3495], ["Ti", 0.6401, 0.9137, 0.2579], ["O", 0.9621, 0.331, 0.328], ["O", 0.3325, 0.8157, 0.8045], ["Ti", 0.075, 0.0902, 0.7988], ["O", 0.3868, 0.0135, 0.7276], ["O", 0.2444, 0.225, 0.7617], ["Ti", 0.3386, 0.6622, 0.5152], ["O", 0.2938, 0.1014, 0.2574], ["N", 0.2411, 0.3867, 0.2802], ["O", 0.9139, 0.5028, 0.5561], ["N", 0.522, 0.6554, 0.5304], ["La", 0.1135, 0.793, 0.8083], ["Ti", 0.4505, 0.8865, 0.7428], ["O", 0.8518, 0.5054, 0.3465], ["N", 0.5969, 0.0803, 0.4675], ["La", 0.7827, 0.5824, 0.4252], ["O", 0.3185, 0.021, 0.4987], ["La", 0.5839, 0.222, 0.6944], ["O", 0.6088, 0.5688, 0.3525], ["O", 0.5596, 0.7269, 0.2379], ["La", 0.085, 0.22, 0.5228], ["La", 0.1937, 0.6892, 0.4033], ["O", 0.2884, 0.9508, 0.3858], ["La", 0.5704, 0.1884, 0.255], ["O", 0.025, 0.1938, 0.8359], ["Ti", 0.9715, 0.586, 0.2863], ["Ti", 0.9341, 0.9471, 0.6069], ["O", 0.6093, 0.2112, 0.3479], ["La", 0.0714, 0.9083, 0.4786], ["Ti", 0.3337, 0.2779, 0.2775], ["La", 0.5583, 0.8724, 0.6178], ["La", 0.1264, 0.925, 0.3156], ["O", 0.4864, 0.9252, 0.2783], ["O", 0.4728, 0.3938, 0.7031], ["O", 0.49, 0.5254, 0.8104], ["La", 0.3089, 0.6459, 0.2634], ["O", 0.3262, 0.3525, 0.5538], ["La", 0.6835, 0.6094, 0.2629], ["N", 0.828, 0.3613, 0.4385], ["O", 0.0075, 0.649, 0.4578], ["O", 0.8171, 0.7363, 0.4989], ["Ti", 0.2656, 0.572, 0.6887], ["N", 0.5828, 0.7576, 0.895], ["Ti", 0.9189, 0.8359, 0.7066], ["O", 0.8627, 0.6206, 0.828], ["N", 0.3355, 0.7842, 0.5641], ["N", 0.7631, 0.8657, 0.6751], ["O", 0.0528, 0.766, 0.7161], ["Ti", 0.8045, 0.3167, 0.3676], ["O", 0.7869, 0.2683, 0.6353], ["O", 0.0118, 0.0947, 0.3344], ["La", 0.5313, 0.9457, 0.3797], ["O", 0.9307, 0.725, 0.2695], ["O", 0.0778, 0.4476, 0.6658], ["O", 0.5779, 0.3313, 0.7855], ["N", 0.1606, 0.5035, 0.4825], ["Ti", 0.8304, 0.9341, 0.3949], ["O", 0.1308, 0.9933, 0.839], ["O", 0.3992, 0.4711, 0.4357], ["O", 0.6164, 0.0155, 0.6975], ["O", 0.3801, 0.1495, 0.6376], ["O", 0.1862, 0.1626, 0.4455], ["O", 0.2431, 0.5131, 0.7586], ["Ti", 0.7529, 0.9705, 0.7313], ["O", 0.8913, 0.2637, 0.5193], ["La", 0.7205, 0.7425, 0.8226], ["O", 0.5123, 0.3727, 0.2559], ["O", 0.6768, 0.4333, 0.6266], ["N", 0.9086, 0.1721, 0.7251], ["Ti", 0.8691, 0.1273, 0.3134], ["N", 0.8471, 0.4242, 0.7397], ["La", 0.366, 0.6473, 0.8373], ["N", 0.1484, 0.7066, 0.3117], ["Ti", 0.9333, 0.2529, 0.6597], ["N", 0.0592, 0.5165, 0.2311], ["N", 0.1045, 0.5682, 0.8633], ["O", 0.5467, 0.0499, 0.5756], ["La", 0.2396, 0.9152, 0.6497], ["N", 0.7903, 0.12, 0.3828], ["O", 0.5815, 0.4061, 0.4902], ["La", 0.2557, 0.2508, 0.652], ["O", 0.0701, 0.9966, 0.6709], ["Ti", 0.979, 0.4705, 0.4942], ["La", 0.1667, 0.3101, 0.3801], ["O", 0.9355, 0.8423, 0.3912], ["Ti", 0.7145, 0.8171, 0.5011], ["N", 0.0708, 0.0074, 0.5584], ["O", 0.7768, 0.4307, 0.244], ["O", 0.8926, 0.7536, 0.6264], ["O", 0.3869, 0.6669, 0.3545], ["Ti", 0.4584, 0.4691, 0.5073], ["La", 0.6782, 0.2897, 0.5535], ["N", 0.5942, 0.8423, 0.7763], ["La", 0.9186, 0.5503, 0.6492], ["N", 0.8666, 0.0143, 0.4648], ["Ti", 0.7863, 0.1507, 0.4598], ["N", 0.6511, 0.7869, 0.4217], ["La", 0.6226, 0.5998, 0.6465], ["N", 0.7295, 0.9177, 0.319], ["La", 0.4102, 0.1826, 0.4252], ["La", 0.0068, 0.3611, 0.7859], ["Ti", 0.76, 0.4969, 0.7745], ["N", 0.3928, 0.7959, 0.4613], ["Ti", 0.4296, 0.9493, 0.5138], ["N", 0.3468, 0.765, 0.6862], ["H", 0.1464, 0.3513, 0.2616], ["H", 0.0632, 0.5655, 0.196], ["H", 0.8075, 0.4323, 0.2079], ["H", 0.9997, 0.4123, 0.223], ["H", 0.6071, 0.8535, 0.9098], ["H", 0.5824, 0.7014, 0.9274], ["H", 0.0023, 0.5455, 0.8674], ["H", 0.1279, 0.5624, 0.9026]]}, "structure_after_r2scan": {"lattice_angstrom": [[11.0, 0.0, 0.0], [-5.5, 9.526, 0.0], [0.0, 0.0, 24.995]], "sites_fractional": [["Mo", 0.1086, 0.5873, 0.0636], ["S", 0.7734, 0.2533, 0.0017], ["S", 0.7771, 0.2577, 0.127], ["Mo", 0.275, 0.9212, 0.0654], ["S", 0.9424, 0.589, 0.0009], ["S", 0.941, 0.5892, 0.1249], ["Mo", 0.1086, 0.0878, 0.0645], ["S", 0.7754, 0.7562, 0.0026], ["S", 0.7759, 0.754, 0.1275], ["Mo", 0.2749, 0.4197, 0.0635], ["S", 0.9406, 0.086, 0.002], ["S", 0.9432, 0.0895, 0.1273], ["Mo", 0.4418, 0.7545, 0.0656], ["S", 0.1078, 0.42, 0.0009], ["S", 0.1089, 0.4187, 0.1249], ["Mo", 0.4413, 0.2551, 0.0647], ["S", 0.1104, 0.9221, 0.0019], ["S", 0.1077, 0.9213, 0.1274], ["Mo", 0.6081, 0.5883, 0.0647], ["S", 0.2751, 0.253, 0.0014], ["S", 0.2747, 0.2551, 0.1271], ["Mo", 0.7753, 0.9219, 0.0658], ["S", 0.4411, 0.5885, 0.0024], ["S", 0.4393, 0.5848, 0.1271], ["Mo", 0.6086, 0.0895, 0.0659], ["S", 0.2771, 0.756, 0.0024], ["S", 0.2736, 0.7526, 0.1277], ["Mo", 0.7749, 0.4218, 0.0634], ["S", 0.4417, 0.0878, 0.003], ["S", 0.4414, 0.0893, 0.1281], ["Mo", 0.9426, 0.7561, 0.0639], ["S", 0.6071, 0.4217, 0.0017], ["S", 0.6094, 0.422, 0.1265], ["Mo", 0.941, 0.2535, 0.0637], ["S", 0.6085, 0.9239, 0.0044], ["S", 0.6085, 0.9222, 0.1285], ["N", 0.9165, 0.9391, 0.7706], ["O", 0.7699, 0.1162, 0.2471], ["Ti", 0.4401, 0.3798, 0.7758], ["O", 0.0132, 0.1825, 0.6152], ["O", 0.773, 0.9233, 0.5676], ["O", 0.7699, 0.6456, 0.7304], ["Ti", 0.5118, 0.6322, 0.3947], ["O", 0.3861, 0.5489, 0.6509], ["O", 0.3334, 0.2548, 0.3491], ["Ti", 0.645, 0.9189, 0.2576], ["O", 0.9658, 0.3339, 0.3253], ["O", 0.3445, 0.836, 0.8065], ["Ti", 0.0826, 0.105, 0.8024], ["O", 0.3934, 0.0286, 0.729], ["O", 0.2513, 0.2408, 0.7655], ["Ti", 0.3467, 0.6723, 0.5156], ["O", 0.3011, 0.1107, 0.2558], ["N", 0.2463, 0.3938, 0.2776], ["O", 0.9244, 0.5122, 0.5586], ["N", 0.5319, 0.6653, 0.5297], ["La", 0.1232, 0.8107, 0.8087], ["Ti", 0.4597, 0.9047, 0.7438], ["O", 0.8596, 0.5151, 0.345], ["N", 0.6021, 0.0918, 0.4671], ["La", 0.79, 0.5888, 0.4265], ["O", 0.3265, 0.0296, 0.4989], ["La", 0.5912, 0.2383, 0.6969], ["O", 0.6108, 0.5712, 0.3566], ["O", 0.5672, 0.7324, 0.234], ["La", 0.0903, 0.231, 0.5239], ["La", 0.1975, 0.6981, 0.4043], ["O", 0.2851, 0.9561, 0.3869], ["La", 0.5715, 0.1936, 0.2576], ["O", 0.031, 0.2078, 0.8395], ["Ti", 0.979, 0.5969, 0.2851], ["Ti", 0.9449, 0.96, 0.6072], ["O", 0.6145, 0.2205, 0.3471], ["La", 0.0788, 0.9188, 0.4776], ["Ti", 0.3385, 0.2854, 0.2775], ["La", 0.5685, 0.8872, 0.6193], ["La", 0.1308, 0.9367, 0.3181], ["O", 0.4915, 0.9313, 0.2785], ["O", 0.481, 0.4085, 0.7063], ["O", 0.5027, 0.5412, 0.8137], ["La", 0.315, 0.6517, 0.2651], ["O", 0.3314, 0.3647, 0.5549], ["La", 0.6892, 0.6197, 0.2693], ["N", 0.8384, 0.3715, 0.437], ["O", 0.0146, 0.6566, 0.4593], ["O", 0.8244, 0.7448, 0.4984], ["Ti", 0.2754, 0.5878, 0.6901], ["N", 0.5926, 0.7832, 0.8971], ["Ti", 0.9306, 0.8518, 0.7073], ["O", 0.8727, 0.6353, 0.8318], ["N", 0.3455, 0.7945, 0.5648], ["N", 0.7695, 0.8777, 0.6772], ["O", 0.0633, 0.7821, 0.7166], ["Ti", 0.8122, 0.3248, 0.3664], ["O", 0.7935, 0.2802, 0.6378], ["O", 0.0193, 0.1029, 0.3324], ["La", 0.5363, 0.9516, 0.3806], ["O", 0.9378, 0.735, 0.2675], ["O", 0.0861, 0.4605, 0.6688], ["O", 0.5849, 0.3434, 0.7882], ["N", 0.1681, 0.5133, 0.4846], ["Ti", 0.8356, 0.9433, 0.3954], ["O", 0.1365, 0.0074, 0.8433], ["O", 0.4021, 0.4749, 0.438], ["O", 0.6253, 0.0291, 0.6996], ["O", 0.3895, 0.167, 0.6391], ["O", 0.1932, 0.1732, 0.4457], ["O", 0.2584, 0.5285, 0.7595], ["Ti", 0.7633, 0.9847, 0.7332], ["O", 0.896, 0.2745, 0.5189], ["La", 0.7334, 0.7583, 0.8243], ["O", 0.5185, 0.3834, 0.2565], ["O", 0.6842, 0.4473, 0.628], ["N", 0.9202, 0.1859, 0.7253], ["Ti", 0.876, 0.1331, 0.3121], ["N", 0.8582, 0.4402, 0.7428], ["La", 0.3787, 0.6666, 0.837], ["N", 0.1555, 0.7128, 0.3111], ["Ti", 0.943, 0.2672, 0.66], ["N", 0.0669, 0.5232, 0.2295], ["N", 0.1134, 0.5818, 0.863], ["O", 0.5522, 0.061, 0.5767], ["La", 0.2515, 0.9319, 0.6496], ["N", 0.794, 0.1257, 0.3818], ["O", 0.5884, 0.412, 0.4901], ["La", 0.2632, 0.266, 0.6553], ["O", 0.0803, 0.0127, 0.6716], ["Ti", 0.9865, 0.4797, 0.496], ["La", 0.1745, 0.3176, 0.3811], ["O", 0.9419, 0.8513, 0.3905], ["Ti", 0.7221, 0.8261, 0.5021], ["N", 0.0789, 0.017, 0.5584], ["O", 0.781, 0.4355, 0.2428], ["O", 0.9028, 0.7691, 0.6285], ["O", 0.3893, 0.6649, 0.3555], ["Ti", 0.4669, 0.4774, 0.5092], ["La", 0.6855, 0.3013, 0.5561], ["N", 0.6037, 0.8573, 0.7789], ["La", 0.9255, 0.5637, 0.6525], ["N", 0.8734, 0.0264, 0.4644], ["Ti", 0.7918, 0.162, 0.459], ["N", 0.6574, 0.798, 0.4226], ["La", 0.6311, 0.6145, 0.6499], ["N", 0.7352, 0.9195, 0.3177], ["La", 0.419, 0.1939, 0.427], ["La", 0.0187, 0.3755, 0.7863], ["Ti", 0.7693, 0.5109, 0.7781], ["N", 0.4008, 0.8049, 0.4611], ["Ti", 0.4388, 0.9597, 0.5144], ["N", 0.3566, 0.7823, 0.6877], ["H", 0.1474, 0.3596, 0.2633], ["H", 0.0598, 0.5598, 0.1931], ["H", 0.8188, 0.4358, 0.2079], ["H", 0.0067, 0.4169, 0.2275], ["H", 0.6254, 0.8867, 0.9028], ["H", 0.6008, 0.7446, 0.933], ["H", 0.0129, 0.5643, 0.867], ["H", 0.1336, 0.5651, 0.9016]]}, "definitions": "The barrier for holes is the channel's valence edge less the insulator's, and that for electrons is the insulator's conduction edge less the channel's. By our own rule, the glass's valence edge passes over one filled level for every 20 anions, which in oxides usually puts it 0.2 to 0.7 eV under the highest, and with nitrogen can put it further. Its conduction edge passes over up to as many empty levels that are spread over fewer than ten atoms.", "run_times": ["r²SCAN and HSE06 on the channel in our DFT code, 2 runs (3 to 12 atoms): 8 to 30 s each on 16 vCPUs (AMD EPYC, Intel Xeon).", "melt, quench and vibrations of the glass with PET-MAD, 6 runs (101 atoms): 1,423 to 3,233 s each on 4 vCPUs (AMD EPYC).", "r²SCAN relaxation of the glass in our DFT code, 6 runs (101 atoms): 284 to 689 s each on 16 vCPUs (AMD EPYC, Intel Xeon).", "levels of the glass in our DFT code, once with HSE06 and twice with dielectric-dependent PBE0, 6 runs (101 atoms): 313 to 1,144 s each on 16 vCPUs (AMD EPYC, Intel Xeon).", "melt and quench of the film with PET-MAD, 16 runs (122 atoms): 1,397 to 2,246 s each on 4 vCPUs (AMD EPYC).", "relaxation of the sheet on the film with PET-MAD and D3, 16 runs (158 atoms): 361 to 714 s each on 4 vCPUs (AMD EPYC).", "r²SCAN+rVV10 relaxation of the stack in our DFT code, 16 runs (158 atoms): 100 to 171 s each on 16 vCPUs (AMD EPYC, Intel Xeon)."]}